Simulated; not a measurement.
{"formula": "Fr2KInCl6", "space_group": "Fm-3m", "property": "spin–orbit splittings at the band edges", "method": {"name": "r²SCAN with spin–orbit coupling", "program": "dft", "known_error": "In our tests on 11 semiconductors with no atom heavier than tellurium, r²SCAN's split-off energies were typically 5% under the measured ones (in Carrier and Wei, arXiv:cond-mat/0403409), while its gaps are usually too narrow, and its spin splittings have had only one test against measurement (Sakano et al., arXiv:1205.3005)."}, "notes": ["The bands, and so the gap, were made self-consistent with spin–orbit coupling, with no atom moved.", "The crystal has an inversion, which with time reversal keeps every level twofold, so no band's spins are split.", "The remaining notes are on the crystal's structure and ground state.", "Nearly all the compounds of Fr from which the hull is built are copies of like elements' compounds, so a missing competing phase is likelier than usual.", "The gap of a halide in r²SCAN+rVV10 is typically 25 to 35% too narrow, by our tests."], "values": {"r²SCAN_gap_without_the_coupling_eV": 4.34, "r²SCAN_gap_with_the_coupling_eV": 4.32, "valence_top_at": "Γ", "conduction_bottom_at": "Γ", "valence_spin_splitting_meV": 0, "valence_spin_splitting_coefficient_α_eV_Å": 0, "conduction_spin_splitting_meV": 0, "conduction_spin_splitting_coefficient_α_eV_Å": 0}, "structure": {"cell": {"a": 10.907}, "sites": [["Fr", "8c", 0.25, 0.25, 0.25], ["K", "4a", 0, 0, 0], ["In", "4b", 0.5, 0.5, 0.5], ["Cl", "24e", 0.2694, 0, 0]], "relaxed_in": "r²SCAN+rVV10", "starting_structure": "a guess, made by putting other elements into another crystal's structure, with its cell estimated from like compounds, by learned potentials and a fit to DFT's volumes"}, "ground_state": {"method": "r²SCAN+rVV10", "program": "dft", "energy_above_hull_meV_per_atom": 0, "magnetic_order": "none"}, "notes_on_the_results": {"notes": ["Without the coupling, the valence edge at Γ is a threefold level. With it, the second pair of levels there lies under 1 meV lower than the first, and the third 65 meV lower. The closest fit to one threefold level has a split-off energy of 65 meV. That doesn't count as a value, since without the coupling another level lies only 294 meV beyond it, and may be among those pairs.", "Without the coupling, the conduction edge isn't a threefold level that lies clear of the other bands, so it gets no split-off energy."]}, "run_times": {"this_property": ["r²SCAN single point, 2 runs (10 atoms): 10 s (3×3×3 k-mesh) and 16 s (5×5×5 k-mesh) on 4 vCPUs (Intel Xeon).", "r²SCAN single point with band energies, 2 runs (10 atoms, 3×3×3 k-mesh): 15 s (bands at 2 k-points) and 21 s (bands at 20 k-points) on 4 vCPUs (Intel Xeon).", "r²SCAN+SOC single point with band energies (10 atoms, 3×3×3 k-mesh, with a search for the band edges over many further k-points): 89 s on 16 vCPUs (Intel Xeon).", "Together these used 28 vCPU-minutes."]}}